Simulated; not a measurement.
{"formula": "C12H9Br3N2Zn", "space_group": "P-1", "property": "orbital make-up of the electronic states", "method": {"name": "r²SCAN+rVV10, with Löwdin's projections of the states", "program": "our DFT code", "known_error": "In our tests on 61 crystals, our DFT code and VASP agreed within 0.05 eV on a centre and 1 point on a share nine times in ten, but another choice of orbitals often changes a share by 10 to 60% of itself, and typically moves a centre by 0.1 eV, or by 0.3 for an early metal's d and 0.7 for a metal's p."}, "notes": ["Our DFT code projects the states on free atoms' orbitals, made orthogonal by Löwdin's method, and our own script averages over energy, so counts and shares are approximate.", "A shell's centre is the mean energy of the middle 80% of its filled states, over all its element's atoms, and its marks are the means around their 10% and 90% points. Its count includes its share of the bonds, so a formally empty shell has one too.", "What a shell has below the lowest energy that is counted, as in the 2s bands of N, O and F, is left out, so its count can be short.", "In our tests against measurement (in arXiv:1505.05245 and arXiv:2007.11150), r²SCAN put the d states of Zn and Cd 1.6 to 3.2 eV too high.", "Energies are from the valence-band top, and states are counted down to −12 eV, or −17 for Zn 3d. A shell may have gaps between its marks, so its centre is a mean and needn't be a level. Weight in a distant band can pull a mark far out, and the centre too.", "The shares of the highest filled and the lowest empty state are means over any states that are degenerate with them. Those within 0.3 eV can differ, since a flatter band nearby can outweigh that state.", "The rest of the states lies in shells that aren't named, such as most elements' outer s, or in no orbital, as between the atoms. Most metals' empty p shells aren't projected on, so their neighbours' counts and shares take in part of that weight.", "These states are calculated without spin–orbit coupling, which would split Br 4p.", "The remaining notes are on the crystal's structure and ground state.", "In a crystal of molecules, the gap in r²SCAN+rVV10 was typically 35 to 45% narrower than by G₀W₀ in our tests."], "values": {"filled_shells": {"N 2p": {"electrons_per_atom": 3.6, "centre_eV": -4.92, "lower_mark_eV": -9.7, "upper_mark_eV": -1.6}, "H 1s": {"electrons_per_atom": 0.7, "centre_eV": -5.94, "lower_mark_eV": -9.9, "upper_mark_eV": -3.3}, "Zn 3d": {"electrons_per_atom": 10.0, "centre_eV": -5.31, "lower_mark_eV": -5.9, "upper_mark_eV": -4.0}, "C 2p": {"electrons_per_atom": 2.7, "centre_eV": -4.99, "lower_mark_eV": -9.5, "upper_mark_eV": -1.3}, "Br 4p": {"electrons_per_atom": 5.4, "centre_eV": -1.33, "lower_mark_eV": -3.9, "upper_mark_eV": -0.4}}, "shares_within_0.3_eV_of_the_valence_band_top_percent": {"Br 4p": 55, "C 2p": 39, "N 2p": 4, "Zn 3d": 1, "the rest": 1}, "shares_within_0.3_eV_of_the_conduction_band_bottom_percent": {"C 2p": 66, "N 2p": 27, "Br 4p": 4, "the rest": 3}, "shares_of_the_highest_filled_state_percent": {"C 2p": 60, "Br 4p": 32, "N 2p": 7, "the rest": 1}, "shares_of_the_lowest_empty_state_percent": {"C 2p": 65, "N 2p": 30, "Br 4p": 2, "the rest": 3}}, "structure": {"cell": {"a": 7.6, "b": 8.677, "c": 10.874, "alpha": 88.53, "beta": 72.29, "gamma": 87.12}, "sites": [["N", "2i", 0.0494, 0.0209, 0.2396], ["N", "2i", 0.2503, 0.9415, -0.0003], ["H", "2i", 0.0285, 0.4383, 0.3582], ["H", "2i", 0.1361, 0.0329, 0.5859], ["H", "2i", 0.1606, 0.7644, 0.4999], ["H", "2i", 0.2306, 0.3658, 0.1398], ["H", "2i", 0.2626, 0.6554, 0.926], ["H", "2i", 0.3565, 0.1622, 0.9751], ["H", "2i", 0.3998, -0.007, 0.4223], ["H", "2i", 0.4385, 0.1106, 0.7889], ["H", "2i", 0.4237, 0.5522, 0.71], ["Zn", "2i", 0.105, 0.8091, 0.155], ["C", "2i", 0.034, 0.3207, 0.3256], ["C", "2i", 0.0582, 0.9406, 0.6429], ["C", "2i", 0.0707, 0.7914, 0.5961], ["C", "2i", 0.1479, 0.2808, 0.2035], ["C", "2i", 0.152, 0.1296, 0.1633], ["C", "2i", 0.2644, 0.0799, 0.0357], ["C", "2i", 0.3388, 0.7322, 0.8501], ["C", "2i", 0.3446, 0.8889, 0.8749], ["C", "2i", 0.4376, 0.9877, 0.775], ["C", "2i", 0.4289, 0.6735, 0.7286], ["C", "2i", 0.4708, 0.0708, 0.3459], ["C", "2i", 0.4742, 0.2276, 0.3679], ["Br", "2i", 0.1274, 0.3452, 0.8637], ["Br", "2i", 0.319, 0.6671, 0.2358], ["Br", "2i", 0.3471, 0.3045, 0.5347]], "relaxed_in": "r²SCAN+rVV10", "starting_structure": "a measured one from the Crystallography Open Database"}, "ground_state": {"method": "r²SCAN+rVV10", "program": "our DFT code", "energy_above_hull_meV_per_atom": 248, "magnetic_order": "none"}, "run_times": {"this_property": ["Our DFT code, r²SCAN+rVV10 single point with density of states (54 atoms, 36 k-points, 336-point k-mesh for the density of states): 2.3 min on 16 vCPUs (AMD EPYC)."]}}